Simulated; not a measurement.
{"formula": "Mn2GaCr3O8", "space_group": "R-3m", "property": "band gap and magnetic moments under pressure", "method": {"name": "r²SCAN+U (U = 1.7 eV on Mn and 1 eV on Cr), from cells of slightly less and more volume with the shape and atoms relaxed, at 0 K", "program": "dft", "known_error": "In our tests of r²SCAN on nine mostly stiff crystals without moments, the gap's dE/d ln V was on average 1.0 eV from the measured one and its dE/dP 7 meV per GPa, though a soft crystal's error per GPa can be many times that, and those tests say nothing of a magnet's slopes."}, "notes": ["The remaining notes are on the crystal's structure and ground state.", "In our tests on oxides, the gap in r²SCAN with a U missed measured ones by 0.5 eV on average, and was about as often too wide as too narrow.", "r²SCAN+U can choose the wrong magnetic order, or give one to a crystal that really has none."], "caution": "Some of these results are doubtful; see the notes after them.", "values": {"gap_slope_with_pressure_meV_per_GPa": -2.5, "gap_slope_with_log_volume_eV": 0.47, "least_direct_gap_slope_with_log_volume_eV": -1.36, "log_moment_slope_with_log_volume": 0.21, "hydrostatic_bulk_modulus_GPa": 187}, "structure": {"cell": {"a": 5.988, "c": 14.586}, "sites": [["Mn", "6c", 0, 0, 0.3755], ["Ga", "3a", 0, 0, 0], ["Cr", "9d", 0.5, 0, 0.5], ["O", "6c", 0, 0, 0.2358], ["O", "18h", 0.1475, 0.8525, 0.0877]], "relaxed_in": "r²SCAN+U (U = 1.7 eV on Mn and 1 eV on Cr)", "starting_structure": "a guess, made by putting other elements into another crystal's structure, and relaxing or resizing it with learned potentials"}, "ground_state": {"method": "r²SCAN+U", "program": "dft", "energy_above_hull_meV_per_atom": 1, "band_gap_eV": 2.79, "magnetic_order": "ferrimagnetic"}, "notes_on_the_results": {"notes": ["With 2% less and more volume (steps of 0.02 in ln V), and the shape and atoms relaxed, in the same magnetic order, the pressure changes by +3.90 and −3.58 GPa, which is a bulk modulus of 187 GPa. Each 1% of volume changes a by 0.33% and c by 0.34%.", "The r²SCAN+U gap changes by −10 meV when squeezed and by +8 meV when stretched, so dE/d ln V is 0.47 eV and dE/dP is −2.5 meV per GPa.", "The least direct gap changes by +27 meV when squeezed and by −27 meV when stretched, so its dE/d ln V is −1.36 eV and its dE/dP is 7.3 meV per GPa.", "The integral of the spin density's size, which is 1.33 μB per atom, changes by −0.42% when squeezed and by +0.42% when stretched, so d ln m/d ln V is 0.21. The net moment doesn't change.", "A slope of under 1 eV in the volume is within the method's error, so even its sign is unsure.", "The remaining notes are on the crystal's structure and ground state.", "In rougher runs, whose k-points may differ, another magnetic order lies only 1.9 meV per Mn or Cr atom above the one that is given, and has a gap in r²SCAN+U that is about 0.3 eV wider."]}, "run_times": {"this_property": ["r²SCAN+U relaxation in a fixed cell, 5 runs (14 atoms, 7×7×7 k-mesh, spin-polarised): from 10 s (1 step) to 21 s (4 steps) on 16 vCPUs (AMD EPYC), summing to 83 s.", "r²SCAN+U single point with band energies, 3 runs (14 atoms, 7×7×7 k-mesh, bands at 36 k-points, spin-polarised): 8 to 11 s each on 16 vCPUs (AMD EPYC), summing to 30 s.", "Together these used 30 vCPU-minutes."]}}